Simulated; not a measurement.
{"formula": "HfCo2Ir", "space_group": "P4/mmm", "property": "orbital make-up of the electronic states", "method": {"name": "r²SCAN, with Löwdin's projections of the states", "program": "our DFT code", "known_error": "In our tests on 61 crystals, our DFT code and VASP agreed within 0.05 eV on a centre and 1 point on a share nine times in ten, but another choice of orbitals often changes a share by 10 to 60% of itself, and typically moves a centre by 0.1 eV, or by 0.3 for an early metal's d and 0.7 for a metal's p."}, "notes": ["Our DFT code projects the states on free atoms' orbitals, made orthogonal by Löwdin's method, and our own script averages over energy, so counts and shares are approximate.", "A shell's centre is the mean energy of the middle 80% of its filled states, over all its element's atoms, and its marks are the means around their 10% and 90% points. Its count includes its share of the bonds, so a formally empty shell has one too.", "Energies are from the Fermi level, and states are counted down to −12 eV, or −17 for Hf 5d. A shell may have gaps between its marks, so its centre is a mean and needn't be a level. Weight in a distant band can pull a mark far out, and the centre too.", "Densities of states are of both spins, and are converged to about 5%, except beside narrow peaks and in dips. Those at the Fermi level are averaged over about 0.1 eV, so beside a steep edge they take in its tail.", "The rest of the states lies in shells that aren't named, such as most elements' outer s, or in no orbital, as between the atoms. Most metals' empty p shells aren't projected on, so their neighbours' counts and shares take in part of that weight.", "These states are calculated without spin–orbit coupling, which would split Hf 5d and Ir 5d.", "The remaining notes are on the crystal's structure and ground state.", "r²SCAN puts the magnetic metals Cr, Fe and Co too low in energy beside many of their compounds, so one that has been made can seem unstable, most of all where that element is among its competing phases.", "r²SCAN can give a metal moments that are too large, or that the real one lacks, and can choose the wrong order."], "structure": {"cell": {"a": 3.743, "c": 4.006}, "sites": [["Hf", "1a", 0, 0, 0], ["Co", "2e", 0, 0.5, 0.5], ["Ir", "1c", 0.5, 0.5, 0]], "relaxed_in": "r²SCAN", "starting_structure": "a calculated one from the Alexandria database"}, "values": {"filled_shells": {"Hf 5d": {"electrons_per_atom": 3.2, "centre_eV": -3.23, "lower_mark_eV": -5.3, "upper_mark_eV": -0.9}, "Co 3d": {"electrons_per_atom": 7.8, "centre_eV": -2.09, "lower_mark_eV": -4.1, "upper_mark_eV": -0.6}, "Ir 5d": {"electrons_per_atom": 8.1, "centre_eV": -3.08, "lower_mark_eV": -4.9, "upper_mark_eV": -1.0}}, "states_at_the_fermi_level_per_eV_per_atom": 0.66, "mean_states_per_eV_per_atom_in_ranges_from_the_fermi_level": {"−1.5 to 0 eV": 1.34, "−0.3 to 0 eV": 0.9, "0 to 0.3 eV": 0.42, "0 to 1.5 eV": 0.58}, "shares_at_the_fermi_level_percent": {"Co 3d": 60, "Ir 5d": 15, "Hf 5d": 11, "the rest": 14}, "states_at_the_fermi_level_per_eV_per_atom_of_its_element": {"Hf 5d": 0.28, "Co 3d": 0.79, "Ir 5d": 0.39}}, "ground_state": {"method": "r²SCAN", "program": "our DFT code", "energy_above_hull_meV_per_atom": 138, "magnetic_order": "antiferromagnetic"}, "notes_on_the_results": {"notes": ["Within 1.5 eV of the Fermi level the density of states, per eV and atom and averaged over about 0.1 eV, is highest (1.99) at −1.35 eV. Within 1.5 eV of the Fermi level it is lowest (0.27) at +0.40 eV."]}, "run_times": {"this_property": ["Our DFT code, r²SCAN single point with density of states (8 atoms, 500 k-points, 2,592-point k-mesh for the density of states, spin-polarised): 24 s on 16 vCPUs (AMD EPYC)."]}}